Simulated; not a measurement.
{"formula": "BaB4O7", "space_group": "Pmn2_1", "property": "lattice thermal conductivity", "of": {"temperature_K": 300}, "method": {"name": "the phonons' Boltzmann equation with three-phonon, four-phonon and isotope scattering, and wave-like tunnelling between branches, on forces from r²SCAN", "program": "The DFT code, phono3py 4.13 and FourPhonon 1.3, with our own scripts for the force constants", "known_error": "Our test against measurement left out runs that failed such a check."}, "notes": ["The crystal is taken as perfectly ordered, and any mixing of its elements on one kind of site, as in a solid solution, would usually lower the conductivity, and greatly if their masses differ widely.", "Wavevectors q are in the reciprocal axes of the conventional cell.", "The remaining notes are on the crystal's structure and ground state.", "The gap in r²SCAN is typically 20 to 30% too narrow, by our tests."], "caution": "Some of these results are doubtful; see the notes after them.", "structure": {"cell": {"a": 10.951, "b": 4.52, "c": 4.301}, "sites": [["Ba", "2a", 0, 0.2199, 0], ["B", "4b", 0.1232, 0.6752, 0.4689], ["B", "4b", 0.2481, 0.8219, -0.0026], ["O", "2a", 0, 0.7529, 0.5701], ["O", "4b", 0.1377, 0.7347, 0.1404], ["O", "4b", 0.1482, 0.3656, 0.5344], ["O", "4b", 0.2174, 0.8766, 0.6441]], "relaxed_in": "r²SCAN", "starting_structure": "a calculated one from the Alexandria database"}, "values": {"conductivity_W_per_m_K": null}, "ground_state": {"method": "r²SCAN", "program": "dft", "energy_above_hull_meV_per_atom": 0, "magnetic_order": "none"}, "notes_on_the_results": {"notes": ["The conductivity isn't settled, since the mesh of phonons is too coarse for it.", "The solution itself came to 15.3 W/(m K), as a mean over directions. That and the figures below may be far off, and count as no values. The force constants were fitted to the forces in 70 randomly displaced supercells, with Born charges found by perturbation theory with r²SCAN.", "By direction, the solution came to 14.3 W/(m K) along a, 16.7 along b and 15.0 along c.", "The heat capacity is 2.46 MJ/(m³ K). In displacements as large as classical thermal motion's, the cubic forces are 10% of the harmonic ones. The strongest bonds set that figure, which says little of a loosely held atom. Over all the modes, most of which carry little heat, the phonons' widths are on average 0.8% of their frequencies. Four-phonon collisions make 3% of the scattering of those that carry the heat.", "Half of the heat is carried by phonons below 69 cm⁻¹, and nine tenths below 325, in a spectrum that reaches 1339. Half is carried by free paths of over 160 nm, in modes that hold 0.41% of the heat capacity. Half is carried by phonons that are faster than 4.0 km/s, and half by those that live longer than 39 ps. These medians follow whichever modes still carry the heat, so more scattering can raise them.", "By frequency, in steps of 50 cm⁻¹ from zero, the shares of the heat are 18, 48, 5, 6, 5, 5, 4, 2 and 2%, with 4% above 450. By branch, counted from the lowest at each wavevector, the first 6 carry 28, 24, 15, 1, 3 and 1%, and the other 66 together 28%.", "These are the 8 modes with the largest shares of the heat on this mesh of 243 wavevectors, each with its number of equivalent wavevectors, its frequency, speed and lifetime, and their joint share: branch 1 at q = (0, 1/9, 0), ×2, 40 cm⁻¹, 4.6 km/s, 140 ps, 5.2%; branch 3 at q = (0, 1/9, 0), ×2, 68 cm⁻¹, 7.2 km/s, 56 ps, 5.0%; branch 1 at q = (0, 0, 1/9), ×2, 43 cm⁻¹, 4.6 km/s, 130 ps, 5.0%; branch 3 at q = (1/3, 0, 0), ×2, 79 cm⁻¹, 6.7 km/s, 42 ps, 4.5%; branch 2 at q = (0, 1/9, 0), ×2, 45 cm⁻¹, 5.2 km/s, 98 ps, 4.5%; branch 1 at q = (1/3, 1/9, 0), ×4, 59 cm⁻¹, 3.7 km/s, 76 ps, 3.8%; branch 2 at q = (0, 0, 1/9), ×2, 47 cm⁻¹, 5.0 km/s, 81 ps, 3.8%; branch 2 at q = (1/3, 0, 0), ×2, 54 cm⁻¹, 4.8 km/s, 67 ps, 3.8%. The modes nearest Γ also stand for the longer waves that the mesh misses, so their shares, and those of the lowest frequencies, depend on the mesh.", "It would be 3% higher without four-phonon scattering, 1% higher with one isotope of each element, and 1% lower by relaxation times, which treat every collision as resisting the flow. Tunnelling between modes gives 3% of it, or 0.44 W/(m K), which is left out of the shares of the heat above. Our own correction for the longest sound waves, which phono3py's mesh samples poorly, gives 22% of the conductivity. In grains of 100 nm, whose walls scatter every phonon, it is 7.45 W/(m K), or 49% as much. That includes 0.44 W/(m K) of tunnelling, which was calculated again with the walls' scattering added to the modes' widths. Of the heat in those grains, tunnelling aside, half is carried below 183 cm⁻¹ and nine tenths below 433, and the lowest three branches carry 36%. With tunnelling, the conductivity within such a grain is 6.30 W/(m K) along a, 8.12 along b and 7.94 along c.", "By the fitted force constants, the lowest optical mode at Γ is 94 cm⁻¹, moving the atoms mostly along b, with 93% of its kinetic energy on Ba; and the lowest mode of the waves that double the cell, at q = (1/2, 0, 0), is 73 cm⁻¹, with 70% of its kinetic energy on Ba and 22% on O. A mode can be low because its atoms are heavy, so these shares needn't show which atom is held most loosely.", "A separate calculation of its harmonic spectrum, by frozen waves, found no imaginary mode at its own wavevectors."]}, "run_times": {"this_property": ["Drawing of randomly displaced supercells: 3 s on 4 vCPUs (AMD EPYC).", "r²SCAN single point, 64 runs: from 6 s (72 atoms, 2×2×2 k-mesh) to 23 s (96 atoms, 4 k-points) on 16 vCPUs, summing to 10 min.", "r²SCAN single point, 10 runs: from 7 s (72 atoms, 4 k-points) to 16 s (96 atoms, 2 k-points) on 4 vCPUs (AMD EPYC), summing to 2.0 min.", "r²SCAN DFPT permittivity and Born charges with their ground state (24 atoms, 48 k-points, further k-points of its own for the field's response): 12 s on 16 vCPUs (AMD EPYC).", "phono3py and FourPhonon, phonon Boltzmann transport with three-phonon scattering and randomly sampled four-phonon processes, after a fit of force constants to given forces (24 atoms, 243 three-phonon q-points): 8.4 min on 16 vCPUs (AMD EPYC).", "Together these used 5.2 vCPU-hours."]}}